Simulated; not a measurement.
{"film": "amorphous Hf₂Si₂O₅N₂", "guest": "Al", "charge": "+1", "method": "Plane-wave PAW DFT in our DFT code, at Γ, in fixed periodic cells with one added atom of the guest. Many starts were proposed by a learned potential, and r²SCAN found every structure here, with a cutoff of 330 eV, coarse grids and a held total spin. Energies are single points at those structures, with a free spin and the program's search for lower electronic states, in r²SCAN, r²SCAN+rVV10 and PBEsol at 570 eV, and in HSE06 and DD-PBE0 at 510 eV. (The cutoffs are smooth, and the program's warnings quote their upper ends, 10% higher.) Another method may prefer another site, spin or path than r²SCAN's. DD-PBE0 is PBE0 with 1/ε∞ of exact exchange, here 0.27. A full shell with a wide gap was tested for a magnetic state only in r²SCAN. There is no spin–orbit coupling, and no thermal or zero-point term. A cell's highest filled and lowest empty Kohn–Sham levels are given where they lie at the guest, shifted for its images, which can put them outside the gap.", "cells": "The film is modelled by 6 periodic cells, with no surface, which were chosen from 12 for a low energy, a wide gap and few dangling bonds. First the learned potential PET-MAD-S 1.6 quenched them from the melt at a median rate of about 70 K/ps, with springs to keep hot anions from pairing. r²SCAN, in an earlier build of our DFT code, then aged each by keeping whichever of over 100 local disturbances lowered it, and r²SCAN+rVV10 relaxed it to zero stress. This record uses 2 of them.", "check_against_measurements": "This film and charge haven't been checked. In the method's main check, which it missed, singly charged ions' barriers in SiO₂ and As₂Se₃ were about a quarter too low. Six looser comparisons were from 56% too low to 31% too high, and four disputed or doubtful measurements were missed by factors of 2 to 9.", "known_errors": "Cells' barriers scatter by a median 21% of their mean. A missed chain leaves a barrier too high, and a missed site too low. Searched twice as hard from another seed, 11 barriers under 2.8 eV moved by a mean of 7% (37% at worst). Higher ones are usually too high: 11 moved by a mean of 12% (39% at worst), mostly downwards. The RPA, at r²SCAN's structures, differed from 113 full shells' barriers by a mean of 4%, and VASP's r²SCAN from 14 barriers by 1%. In cells four times as large, 9 barriers at charge +1 moved by a mean of 1.4%, and 3 other saddles weren't found again. Real films have rarer and deeper traps, and other defects, than a few small cells do.", "film_alone": {"atoms_in_a_cell": {"Hf": 20, "N": 20, "O": 50, "Si": 20}, "density_g_per_cm3": 6.31, "r²SCAN_permittivity_at_Γ_as_a_median_of_three_cells": {"static": 11.9, "optical": 3.76}, "gap_at_Γ_eV": {"r²SCAN": 3.48, "r²SCAN+rVV10": 3.44, "PBEsol": 3.03, "HSE06": 4.38, "DD-PBE0": 5.3}}, "definitions": "A cell's barrier is the highest top on the lowest chain of hops found that takes the guest from its lowest site to a site at least 10 Å away, and counts from the lowest site. The search, in r²SCAN, pulled the guest from the low sites in many directions, ran elastic bands between some of them, converged the saddles that mattered, and relaxed to both sides of each. The other methods were run only at the first site and r²SCAN's one or two highest tops, so they can miss their own highest. It's that atom's own barrier, with no field and no other defect. The charge is the whole cell's, and the barrier has no correction for its images. The film's strain energy is that of its atoms as they stand, with the guest taken away, over the untouched film. Its lasting change compares the last site with the first, each emptied and relaxed. Two of the film's atoms count as bonded up to 0.33 Å over their covalent radii's sum, unless both are Si, Ge, B or P and they share two or more N, O or C neighbours. A bond is listed as broken or made only if their distance also changes by over 0.5 Å, and a metal's contacts with metals, Si or Ge aren't listed.", "this_charge's_mean_energy_over_the_stablest_at_mid-gap_eV": {"r²SCAN": 0.75, "HSE06": 1.01}, "mean_barrier_eV": {"r²SCAN": 3.72, "r²SCAN+rVV10": 3.71, "PBEsol": 3.4, "HSE06": 3.72, "DD-PBE0": 3.76}, "methods_spread_percent_of_r²SCAN's": 10, "methods_agree_on_the_cells'_order": true, "rates": {"about": "log₁₀ of the rate a second of such a move, from each method's mean barrier, with an assumed prefactor of 10¹³ a second, no field, and the film and the charge unchanged. An error of 0.2 eV is 1.5 powers of ten at 400 °C.", "100 °C": {"r²SCAN": -37.2, "r²SCAN+rVV10": -37.1, "PBEsol": -32.9, "HSE06": -37.2, "DD-PBE0": -37.8, "r²SCAN's_slowest_and_fastest_cells": [-40.3, -34.1]}, "400 °C": {"r²SCAN": -14.9, "r²SCAN+rVV10": -14.8, "PBEsol": -12.5, "HSE06": -14.9, "DD-PBE0": -15.2, "r²SCAN's_slowest_and_fastest_cells": [-16.5, -13.1]}}, "by_cell": {"cell 1": {"search": "9 paths that a learned potential proposed, 731 pulls (162 of them drawing together atoms of the film that had lost a bond) and 25 bands met 399 sites and 84 converged saddles, in 32,230 force calls, of which the last 1,879 gained little or nothing.", "barrier_eV": {"r²SCAN": 3.94, "r²SCAN+rVV10": 3.97, "PBEsol": 3.69, "HSE06": 3.99, "DD-PBE0": 4.03}, "r²SCAN": {"lowest_site": {"film's_bonds_changed": {"broken": {"Hf–N": 3, "Hf–O": 2, "Si–N": 1, "Si–O": 2}, "made": {"Hf–O": 4, "Hf–N": 2, "Si–N": 1, "Si–O": 1, "Si–Si": 1}}, "neighbours_Å": "O 1.74, O 1.78, O 1.84, N 1.87", "guest's_Bader_charge_e": 2.55, "cell's_moment_μB": 0, "film's_strain_energy_eV": 8.6, "atoms_within_3.6_Å_of_the_guest_xyz": "O 0.99 0.81 -1.18; O 1.01 -0.40 1.40; O -0.72 1.45 0.87; N -0.49 -1.65 -0.75; Si 0.24 0.64 -2.59; Si 0.15 -1.69 -2.35; Hf 0.85 1.75 2.23; Si 0.77 -1.99 2.11; O -1.14 1.53 -2.43; N -3.09 0.68 -0.65; O 1.98 2.65 0.66; O -0.79 -1.65 2.84; O 2.28 -2.43 0.97; Hf -2.67 2.05 1.03"}, "highest_top": {"distance_from_the_lowest_site_Å": 9.8, "film's_bonds_changed_since_then": {"broken": {"Hf–O": 9, "Hf–N": 3, "Si–N": 1, "Si–O": 1, "Si–Si": 1}, "made": {"Hf–N": 4, "Hf–O": 4, "Si–N": 1, "Si–O": 2}}, "neighbours_Å": "O 1.74, O 1.76, O 1.77, O 1.84", "guest's_Bader_charge_e": 2.58, "cell's_moment_μB": 0, "film's_strain_energy_eV": 11.79, "atoms_within_3.6_Å_of_the_guest_xyz": "O 0.64 -1.62 0.11; O 1.10 0.92 1.02; O -1.47 -0.28 -0.95; O -1.32 0.46 1.19; Si -2.76 0.32 0.27; O 0.80 1.35 -2.41; O 0.16 2.97 -0.31; Hf 0.35 -2.17 2.06; Si 2.69 1.17 0.83; Si -1.74 -0.99 -2.44; N 0.12 -0.45 3.17; Hf -0.50 1.79 2.65; Si 0.36 2.79 -1.92; N 3.47 0.13 -0.21; N -0.36 -1.92 -2.91; O 2.50 -1.96 1.66"}, "hops": [{"top_eV": 2.86, "neighbours_at_the_top_Å": "O 1.86, N 1.87, O 1.87, O 1.97, N 2.16", "next_site_eV": 1.17, "neighbours_there_Å": "O 1.86, O 1.86, N 1.86, O 1.98, N 2.09", "guest_moves_Å": 0.8, "film's_largest_move_Å": 1.7, "lesser_sites_passed": 2}, {"top_eV": 2.59, "neighbours_at_the_top_Å": "O 1.84, N 1.86, O 1.87, N 2.00", "next_site_eV": 0.85, "neighbours_there_Å": "O 1.79, O 1.86, N 1.88, Si 2.42", "guest_moves_Å": 0.6, "film's_largest_move_Å": 1.6, "lesser_sites_passed": 2}, {"top_eV": 3.54, "neighbours_at_the_top_Å": "O 1.80, O 1.83, O 1.91, N 1.93", "next_site_eV": 1.72, "neighbours_there_Å": "O 1.81, O 1.83, O 1.89, N 1.94", "guest_moves_Å": 1.3, "film's_largest_move_Å": 1.4, "lesser_sites_passed": 4}, {"top_eV": 3.49, "neighbours_at_the_top_Å": "O 1.82, O 1.91, O 1.92, N 2.17, N 2.22", "next_site_eV": 0.88, "neighbours_there_Å": "O 1.76, O 1.79, O 1.81, O 1.90, O 1.98", "guest_moves_Å": 1.4, "film's_largest_move_Å": 1.5, "lesser_sites_passed": 2}, {"top_eV": 3.76, "neighbours_at_the_top_Å": "O 1.71, O 1.72, O 1.82, N 2.02", "next_site_eV": 1.32, "neighbours_there_Å": "O 1.73, O 1.80, N 1.84, N 1.87", "guest_moves_Å": 4.0, "film's_largest_move_Å": 1.5, "lesser_sites_passed": 4}, {"top_eV": 3.94, "neighbours_at_the_top_Å": "O 1.74, O 1.76, O 1.77, O 1.84", "next_site_eV": 3.49, "neighbours_there_Å": "O 1.71, O 1.71, O 1.77, O 1.78", "guest_moves_Å": 5.8, "film's_largest_move_Å": 1.6, "lesser_sites_passed": 8}], "film's_bonds_changed_at_the_end": {"broken": {"Hf–O": 11, "Hf–N": 3, "Si–N": 1, "Si–O": 1, "Si–Si": 1}, "made": {"Hf–N": 4, "Hf–O": 5, "Si–N": 1, "Si–O": 3}}, "lasting_change_in_the_film_eV": -0.24}}, "cell 2": {"search": "6 paths that a learned potential proposed, 270 pulls (55 of them drawing together atoms of the film that had lost a bond) and 13 bands met 162 sites and 27 converged saddles, in 11,931 force calls, of which the last 7,429 gained little or nothing.", "barrier_eV": {"r²SCAN": 3.49, "r²SCAN+rVV10": 3.46, "PBEsol": 3.11, "HSE06": 3.46, "DD-PBE0": 3.48}, "r²SCAN": {"lowest_site": {"film's_bonds_changed": {"broken": {"Hf–O": 3, "Si–O": 1}, "made": {"Hf–O": 3, "Hf–N": 1, "Si–O": 1}}, "neighbours_Å": "O 1.71, O 1.72, O 1.73, O 1.79", "guest's_Bader_charge_e": 2.57, "cell's_moment_μB": 0, "film's_strain_energy_eV": 6.9, "atoms_within_3.6_Å_of_the_guest_xyz": "O -1.66 -0.43 -0.06; O 0.05 1.07 1.35; O 0.57 0.78 -1.44; O 1.30 -1.23 0.09; O -1.02 2.55 -0.47; Si 1.26 -2.21 1.44; Hf 2.38 -0.55 -1.73; Hf -2.47 1.69 0.60; N 0.56 -1.38 2.76; Hf -0.29 0.48 3.12; Hf 1.54 2.67 -0.88; Hf -1.10 1.86 -2.51; Hf -2.40 -2.21 -0.56; O -2.37 0.39 2.37; O 1.05 -1.30 -3.08; O -0.72 -3.15 -1.37; O -2.90 1.22 -1.66"}, "highest_top": {"distance_from_the_lowest_site_Å": 5.2, "film's_bonds_changed_since_then": {"broken": {"Hf–O": 3, "Hf–N": 1, "Si–O": 1}, "made": {"Hf–O": 4, "Si–O": 1}}, "neighbours_Å": "O 1.76, O 1.77, Si 2.45", "guest's_Bader_charge_e": 1.72, "cell's_moment_μB": 0, "highest_filled_level": {"over_the_film's_valence_edge_eV": 0.47, "share_on_the_guest": 0.38}, "lowest_empty_level": {"over_the_film's_valence_edge_eV": 2.97, "share_on_the_guest": 0.37}, "film's_strain_energy_eV": 3.11, "atoms_within_3.6_Å_of_the_guest_xyz": "O 0.82 -0.28 1.53; O -1.56 0.38 0.73; Si 1.04 -1.43 -1.69; O -0.06 -0.65 -2.64; Si 2.17 -1.23 1.18; N 2.41 -1.45 -0.55; O -2.24 0.57 -1.77; Si -2.81 0.90 -0.22; Hf -0.73 0.86 2.74; O 0.40 -2.94 -1.30; Si -1.63 -0.64 -2.76"}, "hops": [{"top_eV": 0.2, "neighbours_at_the_top_Å": "O 1.72, O 1.72, O 1.73, O 1.80", "next_site_eV": 0.22, "neighbours_there_Å": "O 1.72, O 1.72, O 1.73, O 1.80", "guest_moves_Å": 0.1, "film's_largest_move_Å": 1.4, "lesser_sites_passed": 1}, {"top_eV": 1.95, "neighbours_at_the_top_Å": "O 1.72, O 1.72, O 1.80, O 2.08, O 2.23", "next_site_eV": 1.05, "neighbours_there_Å": "O 1.79, O 1.79, O 1.88, O 1.90, O 2.04", "guest_moves_Å": 1.9, "film's_largest_move_Å": 1.0}, {"top_eV": 3.22, "neighbours_at_the_top_Å": "O 1.78, O 1.80, O 2.07, Si 2.47", "next_site_eV": 1.75, "neighbours_there_Å": "O 1.80, O 1.83, O 1.88, O 2.04, Si 2.27", "guest_moves_Å": 2.0, "film's_largest_move_Å": 0.9}, {"top_eV": 2.89, "neighbours_at_the_top_Å": "O 1.84, O 1.90, N 2.02, Si 2.29, O 2.34", "next_site_eV": 1.9, "neighbours_there_Å": "O 1.89, O 1.96, O 1.97, N 2.03, Si 2.38", "guest_moves_Å": 2.6, "film's_largest_move_Å": 0.8, "lesser_sites_passed": 1}, {"top_eV": 3.49, "neighbours_at_the_top_Å": "O 1.76, O 1.77, Si 2.45", "next_site_eV": 1.91, "neighbours_there_Å": "N 1.91, O 2.03", "guest_moves_Å": 5.6, "film's_largest_move_Å": 1.6, "lesser_sites_passed": 3}, {"top_eV": 3.12, "neighbours_at_the_top_Å": "O 1.95, O 2.04, O 2.12, Hf 2.93", "next_site_eV": 0.44, "neighbours_there_Å": "O 1.83, O 1.87, O 2.03, Hf 3.12, Hf 3.31", "guest_moves_Å": 7.3, "film's_largest_move_Å": 0.7, "lesser_sites_passed": 5}], "film's_bonds_changed_at_the_end": {"broken": {"Hf–O": 2, "Hf–N": 1, "Si–O": 1}, "made": {"Hf–N": 1, "Hf–O": 2, "Si–O": 1}}, "lasting_change_in_the_film_eV": -0.1}}}, "doubts": ["Some of these results are doubtful; see the notes after them."], "notes_on_the_results": {"doubts": ["At the highest top in cell 1, in PBEsol, an electron lies in the film, away from the guest.", "The search in cell 1 was still finding lower chains or sites near its end.", "At the lowest site in cell 2, in r²SCAN, r²SCAN+rVV10, PBEsol, HSE06 and DD-PBE0, an electron lies in the film, away from the guest."]}, "run_times": ["further relaxations at one charge, in r²SCAN at the searches' cutoff, in our DFT code, 2 runs (111 atoms): 96 to 98 s each on one H100.", "a stretch of the search for hops, in r²SCAN at the searches' cutoff, in our DFT code, 4 runs (111 atoms): 572 to 3,591 s each on one H100.", "searches for saddles and their ends with a learned potential, and not DFT, 4 runs (111 atoms): 328 to 576 s each on one shared H100.", "saddles from proposed paths, in r²SCAN at the searches' cutoff, in our DFT code, 2 runs (111 atoms): 158 to 282 s each on one H100.", "single points in r²SCAN, with the search for lower states, in our DFT code, 8 runs (110 to 111 atoms): 137 to 1,490 s each on 8 vCPUs (AMD EPYC 9755).", "single points in r²SCAN, then r²SCAN+rVV10, then PBEsol, with the search for lower states, in our DFT code, 5 runs (111 atoms): 205 to 466 s each on 8 vCPUs (AMD EPYC 9755).", "single points in HSE06, then DD-PBE0, with the search for lower states, in our DFT code, 5 runs (111 atoms): 18 to 94 s each on one H100.", "relaxations of the film with the guest taken out, in r²SCAN at the searches' cutoff, in our DFT code, 2 runs (110 atoms): 487 to 645 s each on 4 vCPUs (AMD EPYC 9755).", "bands that could complete a lower chain, in r²SCAN at the searches' cutoff, in our DFT code (111 atoms): 62 s on one H100."]}